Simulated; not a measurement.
{"formula": "SrHfSi3O9", "space_group": "P-6c2", "property": "relaxed structure and formation energy", "method": {"name": "r²SCAN", "program": "dft", "known_error": "On oxides and halides in our tests, it missed measured formation enthalpies by 0.07 eV per atom and volumes by 1% on average. Its competing phases and elements may have used any of our builds. Put on one zero, their energies agreed within 0.13 meV per atom in nine of ten, but about one magnetic run in fifty ended in another state."}, "notes": ["A learned potential took the relaxation's first steps, and DFT finished it. No distortion of lower symmetry was looked for, except any that an order of spins or orbitals brings, so the crystal may be unstable against one.", "The values with spin–orbit coupling rest on a further run, with no atom moved. All the others leave it out.", "The hull is built from a list of measured and predicted phases of these elements, in the same method. Most of those were relaxed by a learned potential and then loosely by DFT, which in a few left the potential's cell as it was.", "In our tests the cohesive energies of 22 transition metals missed by 0.4 eV per atom on average, and a compound carries its elements' errors in proportion.", "A label such as O1 counts that element's sites, in the structure's order.", "The formation energy is relative to fcc Sr (ferromagnetic in r²SCAN, unlike the real metal; the moments lower that metal by about 8 meV per Sr atom), hcp Hf, diamond Si and O₂ molecules.", "Our list of phases has no other structure of this formula, so none was compared.", "The gap in r²SCAN is typically 20 to 30% too narrow, by our tests."], "structure": {"cell": {"a": 6.622, "c": 10.036}, "sites": [["Sr", "2a", 0, 0, 0], ["Hf", "2c", "1/3", "2/3", 0], ["Si", "6k", 0.4333, 0.052, 0.25], ["O", "6k", 0.419, 0.2912, 0.25], ["O", "12l", 0.0877, 0.394, 0.1157]], "relaxed_in": "r²SCAN", "before_relaxation": {"source": "a guess, made by putting other elements into another crystal's structure, and relaxing or resizing it with learned potentials", "space_group": "P-6c2", "cell": {"a": 6.618, "c": 10.024}, "sites": [["Sr", "2a", 0, 0, 0], ["Hf", "2c", "1/3", "2/3", 0], ["Si", "6k", 0.4329, 0.0519, 0.25], ["O", "6k", 0.4189, 0.2914, 0.25], ["O", "12l", 0.0874, 0.3931, 0.1155]]}}, "values": {"formation_energy_eV_per_atom": -3.293, "energy_above_hull_meV_per_atom": 2, "cohesive_energy_eV_per_atom": 6.7, "band_gap_eV": 5.4, "gap_is_direct": false, "least_direct_gap_eV": 5.58, "density_g_per_cm3": 4.31, "volume_Å3_per_atom": 13.61, "magnetic_order": "none", "formation_energy_with_spin_orbit_eV_per_atom": -3.292, "band_gap_with_spin_orbit_eV": 5.4, "least_direct_gap_with_spin_orbit_eV": 5.58, "dimensions_of_bonding": 3, "is_polar": false, "nearest_neighbours_Å": {"Si–O": 1.61, "Hf–O": 2.08, "Sr–O": 2.64}, "neighbours": {"Sr": "6 O at 2.64 Å", "Hf": "6 O at 2.08 Å [HfO₆ octahedron, angles 82 to 95°]", "Si": "4 O (2 at 1.61 and 2 at 1.63 Å) [SiO₄ tetrahedron, angles 107 to 113°]", "O1": "2 Si at 1.63 Å (133° apart)", "O2": "1 Si at 1.61 Å, 1 Hf at 2.08 Å (Si–O–Hf 134°) and 1 Sr at 2.64 Å"}, "shortest_distances_of_other_pairs_Å": {"Si–Si": 2.99, "Hf–Si": 3.4, "Sr–Si": 3.7, "Sr–Hf": 3.82}, "lowest_mixture_of_other_formulas": [{"formula": "SrHfSi2O7", "space_group": "P2_1/c", "share_of_atoms": 0.786, "formation_energy_eV_per_atom": -3.37, "structure_is_from": "OQMD"}, {"formula": "SiO2", "space_group": "P3_221", "share_of_atoms": 0.214, "formation_energy_eV_per_atom": -3.021, "structure_is_from": "the Materials Project"}], "energy_above_that_mixture_meV_per_atom": 2}, "notes_on_the_results": {"notes": ["Through its 6 O, Sr shares edges with 3 Hf, and corners with 6 Si. Through its 6 O, Hf shares edges with 3 Sr, and corners with 6 Si. Through its 4 O, Si shares corners with 2 Sr, 2 Hf and 2 Si (Si–O–Si 133°).", "The relaxed crystal is itself among the listed phases, one built by analogy with a form of BaHfSi₃O₉.", "No moments survive from a start with parallel spins.", "The band gap is indirect, from K to Γ. The least direct gap lies at Γ."]}, "run_times": {"relaxation_and_ground_state": ["The learned potential PET-MAD, first guess at the structure, which DFT may not use (28 atoms): 20 s on 4 vCPUs (AMD EPYC).", "r²SCAN single point, 3 runs (28 atoms): from 13 s (18 k-points) to 37 s (144 k-points) on 4 vCPUs (AMD EPYC), summing to 73 s.", "r²SCAN relaxation (28 atoms, 48 k-points, 5 steps): 11 s on 16 vCPUs (AMD EPYC).", "r²SCAN single point with band energies, 2 runs (28 atoms, 48 k-points): 12 s (bands at 18 k-points) and 22 s (bands at 40 k-points) on 16 vCPUs (AMD EPYC).", "r²SCAN+SOC single point with band energies (28 atoms, 18 k-points, bands at 10 k-points): 30 s on 16 vCPUs (AMD EPYC).", "Together these used 26 vCPU-minutes."]}}